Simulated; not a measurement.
{"material": "amorphous Zn₄₉In₃₅Ga₁₆ oxide", "nominal_atomic_percent": {"Ga": 7.1, "In": 15.52, "O": 55.65, "Zn": 21.73}, "how_its_cells_were_made": "The learned potential PET-MAD-S 1.6 cooled 6 melts of about 97 atoms (starting temperature 2800 to 3300 K) at 61 to 73 K/ps, with its pressure corrected to DFT's, to 45% of their starting temperature, and then to 300 K in a few ps. VASP, in r²SCAN+rVV10 without spin, then relaxed each glass's atoms and volume at 0 K. Springs kept the hot anions from pairing. So fast a quench leaves more disorder than a real glass has, and the composition may really crystallise or unmix.", "cell": "Number 1 of 6. One cell's values scatter about the glass's.", "atoms_in_the_cell": {"Ga": 7, "In": 15, "O": 54, "Zn": 21}, "structure": {"method": "A learned potential's quench, last relaxed in r²SCAN+rVV10 by our DFT code.", "cubic_cell_side_angstrom": 10.621, "positions_angstrom": {"Ga": [[3.24, 0.9, 9.63], [1.58, 6.43, 7.79], [5.7, 7.93, 1.69], [10.03, 5.42, 9.84], [7.99, 2.27, 1.84], [4.81, 2.53, 4.35], [7.68, 4.26, 4.66]], "In": [[4.08, 3.52, 7.08], [2.63, 2.0, 2.26], [1.93, 3.62, 9.55], [7.42, 5.52, 0.83], [10.47, 10.26, 6.42], [10.42, 7.26, 2.3], [1.31, 4.4, 4.62], [4.54, 5.3, 3.08], [9.8, 6.89, 5.3], [2.61, 7.33, 4.44], [2.88, 9.09, 1.4], [8.05, 9.99, 3.97], [8.45, 9.39, 0.41], [6.23, 0.59, 9.56], [9.15, 1.74, 9.47]], "O": [[10.21, 3.66, 8.94], [7.14, 1.0, 2.9], [3.82, 4.55, 10.36], [6.91, 3.52, 0.95], [5.31, 7.49, 8.39], [5.44, 4.88, 7.67], [3.03, 9.06, 3.47], [7.7, 0.75, 0.35], [5.9, 4.01, 4.28], [4.73, 6.69, 4.76], [5.35, 2.07, 6.16], [0.38, 2.83, 5.77], [10.36, 5.58, 3.57], [9.0, 8.84, 2.34], [5.01, 9.54, 1.0], [0.39, 5.59, 6.35], [0.06, 6.81, 8.85], [3.99, 7.08, 1.54], [1.04, 4.9, 0.3], [4.71, 1.48, 0.16], [9.67, 2.38, 0.93], [2.66, 7.27, 6.51], [0.95, 2.97, 3.03], [2.61, 9.83, 10.06], [0.6, 8.11, 4.2], [7.91, 6.06, 5.05], [8.17, 3.63, 6.38], [1.78, 0.09, 5.6], [2.79, 2.06, 8.14], [1.19, 7.88, 0.91], [4.18, 3.33, 2.44], [3.13, 3.18, 5.2], [9.21, 0.83, 7.55], [10.17, 10.27, 10.2], [7.1, 7.66, 0.44], [9.43, 5.75, 1.01], [4.41, 9.24, 6.04], [6.27, 8.83, 3.42], [7.47, 9.36, 9.02], [8.66, 3.3, 3.38], [8.96, 8.73, 5.88], [1.6, 0.17, 2.13], [4.6, 10.57, 8.49], [2.47, 4.75, 7.86], [7.07, 0.04, 5.85], [6.32, 6.21, 2.45], [1.02, 9.19, 7.74], [7.2, 2.26, 8.62], [4.32, 0.96, 3.47], [9.92, 0.29, 4.38], [2.77, 7.1, 9.26], [7.97, 5.59, 9.3], [2.0, 1.91, 0.14], [2.5, 5.57, 3.41]], "Zn": [[2.62, 9.32, 6.75], [1.13, 10.02, 3.83], [7.17, 4.22, 8.11], [0.38, 0.84, 0.83], [5.2, 0.24, 6.62], [4.66, 9.75, 4.18], [7.08, 7.38, 9.07], [4.73, 7.23, 6.59], [1.98, 1.85, 6.26], [2.49, 6.24, 0.47], [4.29, 5.8, 8.97], [7.58, 1.78, 6.64], [10.48, 4.17, 1.88], [0.82, 8.71, 9.62], [6.58, 7.12, 4.3], [5.02, 3.36, 0.6], [10.04, 3.94, 7.02], [3.99, 8.7, 9.16], [10.08, 2.16, 4.13], [7.91, 9.62, 7.24], [5.55, 0.55, 1.89]]}}, "density": {"method": "The volume that VASP's r²SCAN+rVV10 gave after the learned potential's quench.", "known_error": "It was 4% from the measured density (root mean square) in 45 oxide glasses and dense films.", "g_per_cm3": 6.16}, "thermal_conductivity": {"method": "Calculated by the harmonic theory of Allen and Feldman, in r²SCAN+rVV10 without spin, by our plane-wave PAW DFT code. That relaxed the cell's atoms again at its volume, to 0.003 eV/Å, and found its force constants by perturbation theory, at 500 eV and Γ. They were interpolated to 4×4×4 wavevectors, with the long-ranged forces of the Born charges. A mode's diffusivity sums its couplings to the others by the heat flux, and we gave that sum's delta function a Gaussian's standard deviation of 1 meV, which is four spacings of the lower half of the modes. The modes have Bose–Einstein statistics, and the structure is frozen at every temperature. Anharmonicity, the long free paths of sound waves, any electrons' heat and a film's interfaces are left out.", "known_error": "It usually reads low, and it failed its check on films. For about 55 bulk oxide glasses at room temperature, it gave a median 0.8 of the measured value, and 0.65 to 1.1 for eight in ten. About a quarter of those were measured as diffusivities, which we multiplied by our own heat capacities. For 19 oxide and nitride films the median was 0.8 too, but that range was 0.5 to 1.6, and it predicted the changes between one laboratory's films no better than assuming none. In–Zn and In–Ga–Zn oxides read 0.45 to 0.75, and no oxide of Hf or Zr could be checked. Other temperatures are nearly unchecked, and the cold values can be much lower still, as Si₃N₄'s was at 100 K.", "at_300_k_w_per_m_k": 0.815, "along_x_y_and_z_at_300_k_w_per_m_k": [0.748, 0.899, 0.799], "by_temperature_w_per_m_k": {"100 K": 0.462, "150 K": 0.606, "200 K": 0.704, "250 K": 0.77, "300 K": 0.815, "400 K": 0.87, "500 K": 0.899, "600 K": 0.916}}, "dielectric_response": {"method": "Perturbation theory in r²SCAN+rVV10 by our DFT code, on a shifted 2×2×2 mesh, with the ions' part from the harmonic modes at Γ. One soft mode can dominate that part in a cell.", "known_error": "These weren't themselves checked against measurements. In 356 oxide cells both constants were a median 2% above those of a method in VASP, whose static constant erred by about 25% against measured oxides. That one was 1.6 to 1.8 times too high for five of nine films with much La or Zr, and only 0.4 to 0.6 of the four highest measured constants, those of Nb₂O₅, SrTa₂O₆, LaLuO₃ and a bismuth borate.", "electronic_dielectric_constant": 4.37, "static_dielectric_constant": 13.2, "mean_born_charges_e": {"Ga": 3.03, "In": 3.17, "O": -2.1, "Zn": 2.12}}, "run_times": ["r²SCAN+rVV10 relaxation, perturbation theory with a field and Allen–Feldman sums in our DFT code (97 atoms): 632 s on 16 vCPUs (AMD EPYC)."]}